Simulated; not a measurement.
{"material": "amorphous In₃₂Zn₃₀Ga₂₂Ge₁₆ oxide", "family": "amorphous oxide semiconductors", "design": {"base": "In", "second": "Zn", "second_percent": 30, "third": "Ge", "third_percent": 16, "fourth": "Ga", "fourth_percent": 22}, "nominal_atomic_percent": {"Ga": 9.05, "Ge": 6.58, "In": 13.17, "O": 58.85, "Zn": 12.35}, "method": "One cell of this glass, which learned potentials quenched from the melt and DFT then relaxed. One cell's values scatter about the glass's. Springs kept the hot anions from pairing. So fast a quench leaves more disorder than a real glass has, and the composition may really crystallise or unmix. VASP then calculated the cells in r²SCAN+rVV10 at one k-point, without spin. A cell counts as relaxed if no force is over 0.15 eV/Å. A learned potential proposes how the ions follow a strain or a field, and directions in which it slides are pinned. That can leave one cell's modulus a fifth too high. The moduli are Voigt's averages, an upper bound. Neighbours are counted within 1.32 times the cation's usual distance to its three nearest anions, and their means are over the cations. The mean bond length averages each kind of bond's median. The formation energy is from the elements' crystals and molecules, whose runs had their own cutoff and k-meshes, with no correction. The electrons' responses are plain r²SCAN's. ε∞ is from our DFT code, by perturbation theory on a 3×3×3 mesh, with the cells as VASP had relaxed them. The ions' part of κ is VASP's, with Born charges from a finite field at one k-point. The spectrum is VASP's, of independent electrons on a 3×3×3 mesh, with the empty bands raised by HSE06's shift. Tauc's line is fitted where α is 30,000 to 200,000 per cm, and no gap is given where it ends well below the cells' lowest transitions. The index is at 633 nm, from our DFT code's ε∞, with that spectrum's dispersion.", "check_against_measurements": {"summary": "Against measurements on dense films and bulk glasses of oxides and oxynitrides, this method's mean error, and its root-mean-square error in a change, were: density 1% low and 5% (45 cases); Young's modulus 18% low and 21% (29 cases); index 1% high and 3% (34 cases); dielectric constant κ 3% low and 37% (76 cases); Tauc gap 13% low and 23% (31 cases, and 1 with no value). Over amorphous materials of all sorts, they were 1% high and 2% for 50 bond lengths, and 1% high and 13% for 53 coordination numbers. No formation energy or thermal conductivity was compared. Those cases had ε∞ from VASP's finite field at one k-point, so the index and κ with our DFT code's ε∞ haven't been compared with measurements.", "properties": {"density": {"bar": "met", "least_change_taken_as_resolved": "12%"}, "Young's modulus": {"bar": "missed, with an error in a change of 21% (23% among films), against a bar of 11% and 64% for predicting no change", "least_change_taken_as_resolved": "26%"}, "refractive index": {"bar": "missed, with an error in a change of 4.1% among films, against a bar of 3.5% and 19% for predicting no change", "least_change_taken_as_resolved": "7%"}, "dielectric constant κ": {"bar": "missed, with an error in a change of 37% (45% among films), against a bar of 15% and 90% for predicting no change", "least_change_taken_as_resolved": "57%"}, "mean bond length": {"bar": "missed, with an error in a change of 2.7% among films, against a bar of 2% and 22% for predicting no change", "least_change_taken_as_resolved": "4%"}, "mean coordination number": {"bar": "missed, with an error in a change of 13% (15% among films), against a bar of 10% and 69% for predicting no change", "least_change_taken_as_resolved": "17%"}}}, "atoms_in_the_cell": {"Ga": 9, "Ge": 7, "In": 13, "O": 59, "Zn": 12}, "density_g_per_cm3": 5.91, "youngs_modulus_gpa": 101.947, "mean_coordination": 5.146, "mean_bond_length_angstrom": 2.016, "formation_energy_ev_per_atom": -1.787, "static_dielectric_constant": 16.568, "refractive_index": 2.044, "bulk_modulus_gpa": 100.633, "shear_modulus_gpa": 38.293, "electronic_dielectric_constant": 4.002, "hse06_gap_between_levels_at_gamma_ev": 2.538, "failures": [], "structure_from_the_learned_potential": {"cubic_cell_side_angstrom": 10.758, "positions_angstrom": {"Ga": [[8.954, 3.986, 3.811], [0.122, 2.95, 9.212], [5.823, 0.343, 3.8], [0.655, 1.784, 4.127], [9.826, 6.169, 10.055], [4.779, 0.514, 0.651], [4.036, 8.405, 2.351], [9.286, 10.053, 4.337], [6.243, 4.759, 4.78]], "Ge": [[0.068, 0.271, 10.461], [3.704, 2.703, 3.906], [2.778, 8.916, 5.287], [7.773, 0.377, 6.37], [9.268, 6.936, 4.26], [8.261, 3.827, 7.182], [4.5, 7.673, 10.347]], "In": [[6.541, 3.099, 1.717], [0.244, 0.028, 7.242], [6.192, 8.145, 5.061], [3.184, 5.746, 4.972], [7.416, 6.279, 1.754], [5.961, 4.336, 9.649], [2.328, 2.925, 1.085], [7.068, 9.519, 1.485], [0.586, 7.153, 7.164], [0.941, 3.598, 6.319], [5.318, 9.7, 7.819], [7.809, 1.054, 9.563], [2.795, 5.106, 8.743]], "O": [[9.945, 3.757, 7.575], [4.437, 0.922, 7.572], [3.081, 7.478, 0.658], [9.634, 7.039, 8.524], [4.066, 1.037, 4.426], [4.189, 3.456, 2.392], [0.721, 9.905, 1.006], [0.648, 1.923, 0.109], [8.619, 5.288, 0.373], [1.786, 2.991, 8.345], [6.624, 8.014, 7.238], [8.413, 8.042, 1.25], [9.116, 0.225, 0.323], [7.869, 9.477, 5.496], [4.864, 6.309, 9.23], [8.79, 2.917, 2.235], [6.311, 10.598, 10.618], [4.552, 3.725, 8.22], [5.749, 1.235, 2.173], [10.446, 3.26, 4.605], [7.027, 4.54, 3.158], [10.279, 8.961, 6.704], [1.922, 7.041, 8.79], [5.074, 3.371, 5.054], [9.998, 8.432, 3.651], [1.951, 5.3, 6.789], [6.922, 2.681, 10.451], [6.428, 0.977, 5.438], [5.626, 7.838, 0.987], [7.27, 4.975, 8.08], [7.916, 4.177, 5.475], [3.06, 4.701, 0.052], [4.464, 9.001, 5.899], [7.444, 2.269, 7.472], [1.305, 1.556, 5.905], [9.544, 5.627, 3.124], [3.704, 10.026, 1.394], [2.519, 3.783, 4.664], [5.892, 5.006, 0.858], [2.003, 7.384, 5.46], [3.719, 1.798, 10.696], [2.696, 9.188, 3.571], [2.117, 9.972, 6.479], [9.61, 6.511, 5.889], [5.613, 9.279, 3.292], [0.135, 4.585, 10.038], [0.268, 7.172, 0.395], [0.888, 10.091, 9.201], [5.279, 6.079, 5.65], [7.488, 7.008, 3.94], [7.908, 10.68, 3.087], [7.335, 10.502, 7.967], [9.398, 0.728, 5.836], [10.566, 0.355, 3.383], [2.113, 1.752, 2.934], [9.964, 1.29, 8.849], [4.009, 6.608, 3.15], [1.056, 4.344, 1.933], [4.205, 9.07, 9.376]], "Zn": [[5.895, 6.298, 7.536], [4.147, 5.36, 1.666], [1.571, 5.834, 0.821], [9.193, 1.054, 2.108], [8.601, 8.082, 7.246], [5.496, 2.423, 6.749], [3.483, 2.1, 8.841], [10.044, 4.188, 1.21], [10.259, 8.461, 1.64], [1.551, 8.422, 10.109], [2.026, 10.581, 2.315], [3.136, 0.818, 6.14]]}}, "structure_relaxed_by_dft": {"cubic_cell_side_angstrom": 10.698, "positions_angstrom": {"Ga": [[8.798, 3.859, 3.752], [0.124, 2.974, 9.125], [5.877, 0.294, 3.784], [0.666, 1.716, 4.06], [9.942, 6.152, 9.85], [4.706, 0.416, 0.586], [4.03, 8.305, 2.408], [9.321, 9.848, 4.542], [6.31, 4.993, 4.76]], "Ge": [[10.672, 0.332, 10.398], [3.71, 2.75, 3.888], [2.84, 8.917, 5.328], [7.702, 0.59, 6.367], [9.347, 6.699, 4.289], [8.165, 3.831, 7.186], [4.39, 7.644, 10.308]], "In": [[6.437, 3.011, 1.709], [0.242, 0.112, 7.168], [6.193, 8.149, 5.166], [3.248, 5.658, 5.042], [7.585, 6.063, 1.577], [5.713, 4.281, 9.595], [2.345, 2.892, 1.05], [6.986, 9.423, 1.462], [0.593, 7.164, 7.027], [0.826, 3.671, 6.166], [5.297, 9.718, 7.944], [7.714, 1.063, 9.562], [2.601, 5.085, 8.747]], "O": [[9.852, 3.745, 7.555], [4.488, 0.958, 7.519], [2.995, 7.371, 0.706], [9.551, 7.105, 8.361], [4.09, 1.098, 4.416], [4.235, 3.369, 2.316], [0.689, 9.888, 0.969], [0.533, 2.014, 0.149], [8.782, 5.087, 0.152], [1.706, 2.791, 8.189], [6.56, 8.063, 7.403], [8.332, 7.926, 1.255], [8.981, 0.178, 0.372], [7.716, 9.567, 5.549], [4.748, 6.292, 9.196], [8.686, 2.802, 2.161], [6.209, 10.412, 10.421], [4.423, 3.716, 8.091], [5.76, 1.075, 2.083], [10.337, 3.183, 4.466], [6.971, 4.485, 3.118], [10.136, 8.973, 6.411], [1.864, 7.097, 8.687], [4.976, 3.624, 5.004], [9.893, 8.249, 3.644], [1.998, 5.211, 6.769], [6.674, 2.608, 10.372], [6.474, 1.226, 5.29], [5.54, 7.805, 0.975], [7.153, 4.936, 8.095], [7.861, 4.133, 5.469], [3.212, 4.599, 0.028], [4.506, 9.137, 5.932], [7.353, 2.26, 7.459], [1.304, 1.591, 5.823], [9.36, 5.522, 2.952], [3.664, 9.886, 1.401], [2.425, 3.797, 4.509], [5.948, 4.99, 0.824], [2.145, 7.356, 5.52], [3.606, 1.671, 10.587], [2.685, 9.137, 3.602], [2.093, 9.951, 6.503], [10.191, 6.003, 5.619], [5.591, 9.142, 3.341], [0.505, 4.729, 9.689], [0.26, 7.18, 0.369], [0.765, 10.083, 9.104], [5.237, 6.19, 5.719], [7.547, 6.735, 4.464], [7.85, 10.472, 3.129], [7.404, 10.459, 7.939], [9.361, 0.82, 5.865], [10.515, 0.209, 3.448], [2.097, 1.71, 2.852], [9.81, 1.333, 8.865], [4.032, 6.512, 3.177], [1.088, 4.351, 1.844], [3.991, 9.043, 9.356]], "Zn": [[5.854, 6.33, 7.59], [4.208, 5.321, 1.674], [1.631, 5.874, 0.842], [9.106, 0.926, 2.22], [8.475, 8.451, 7.456], [5.388, 2.556, 6.643], [3.414, 2.072, 8.744], [10.039, 4.055, 1.224], [10.181, 8.423, 1.646], [1.543, 8.471, 10.021], [2.013, 10.483, 2.307], [3.124, 0.87, 6.128]]}}, "run_times": ["r²SCAN response to a field in our DFT code, 4 runs (97 to 102 atoms): 26 to 33 s each on one H100."]}